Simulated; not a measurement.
{"step": "CH3CH2O* → CH3CHO* + H*", "face": "Cu(111)", "about": "Part of a network of reactions for the thermal atomic layer deposition of Cu on itself. The slab was cut from the crystal at rev-vdW-DF2's lattice (a = 3.608 Å), and is 6.2 Å thick, with its lowest 50% of atoms held. In rev-vdW-DF2's tests of this slab with Cl, CO and an adatom, a finer k-mesh than the energies' moved an energy of adsorption by up to 0.02 eV (1.4%), a wider cell (where the site was the same) by 0.03 eV (2.2%), and more held layers by 0.04 eV (3.0%), where the percentages are of those energies' mean size.", "method": "Plane-wave PAW DFT in our DFT code. rev-vdW-DF2 made the structures and vibrations, from starts that learned potentials proposed, and r²SCAN+rVV10, optB88-vdW and RPBE are single points on those structures. optB88-vdW is close kin to rev-vdW-DF2, so their agreement shows little, and RPBE has no dispersion, so it binds large fragments too weakly. A star marks what is adsorbed. Each fragment is alone in its cell on a clean face, where a film that grows is crowded and rough. Energies are electronic, with no zero-point energy unless they say so. The slab is Cu64, with its lowest 32 atoms held, in a cell of 0.90 nm² by 25 Å, with a dipole correction. Its k-mesh is 2×2 shifted for structures and 4×4 shifted for energies, which are extrapolated from a Gaussian smearing of 0.2 eV. Each energy had a search for lower electronic states. rev-vdW-DF2's also tested for a magnet, and the other methods have spin only where it found one. Wavenumbers are with the slab held still, so by the reduced mass the stretch of a bond to one of its atoms is too low, by up to about half where that atom is much the lighter. Reactants and products are each at their lowest found, and apart, from runs that aren't among those timed here. Atoms count as bonded within 1.22 times the sum of their covalent radii plus 0.1 Å, and hollows of different stacking aren't told apart.", "search": "The learned potential PET-MAD began 18 scans and 40 guesses with the bonds half made, and refined the lowest, which it also tried at 24 other places. Another learned potential climbed from 32 copies of the lowest tops. DFT tried 3 of the lowest paths, and a lower one may exist. Moves between sites and conformers are taken to be faster than the step. One calculator jumped between all these structures, which is the likely cause of any warning on its trajectory's energy.", "known_errors": ["Against 15 barriers of small molecules on Ru, Rh, Ir and NiAl, derived from measurements (three are those of functionals that match molecular beams, one of them RPBE), the mean absolute error was 0.41 eV (46% of the mean size) in rev-vdW-DF2, 0.50 (55%) in r²SCAN+rVV10, 0.35 (39%) in optB88-vdW and 0.16 (18%) in RPBE. On average rev-vdW-DF2 put the 7 from the gas 0.56 eV (77%) too low, the 5 splittings on the surface 0.29 eV (31%) too low and the 3 recombinations 0.28 eV (22%) too high. In rev-vdW-DF2, 29 differences between them of over 0.2 eV (0.87 on average) were 58% off, and 86% had the right sign. So rev-vdW-DF2 missed our pass mark (0.2 eV and 25%, with differences under 50% off and 85% right in sign). RPBE met it. Trends between faces are barely tested. No measured case had a halogen, a precursor or a large ligand, or was on Mo or a silicide.", "A random 162 steps were searched again on PET-MAD alone, about three times as hard and from another seed. In rev-vdW-DF2 its top was over 0.1 eV lower (about 14% of a typical barrier) in 24, and that much higher in 11. Only 10 of the lower ones were converged saddles that lead to the products, and those were at most 0.5 eV lower.", "As a test of the program alone, VASP made r²SCAN+rVV10 single points on the same structures for 1099 steps of smaller fragments without spin. Its barriers differed from our DFT code's by a mean 0.004 eV (0.6% of their mean size), and by at most 0.03."], "outcome": "The top is a saddle that was converged on DFT's forces, with a negative curvature along its mode. DFT relaxations from its two sides gave the structures before and after it. Those could stop at 0.05 eV/Å, so either may be a shelf and no true minimum.", "top_above_the_reactants_eV": {"rev-vdW-DF2": 1.17, "r²SCAN+rVV10": 1.22, "optB88-vdW": 1.22, "RPBE": 1.18, "range": "0.05 eV, 4% of their mean size (0.05 eV without RPBE)"}, "reaction_energy_eV": {"rev-vdW-DF2": 0.69, "r²SCAN+rVV10": 0.79, "optB88-vdW": 0.74, "RPBE": 0.38, "range": "0.41 eV, 63% of their mean size (0.10 eV without RPBE)", "signs": "agree"}, "rates": {"about": "By transition-state theory, at kT/h over the highest in free energy of the top and the two sides, with no tunnelling, diffusion or count of equivalent paths. Where two fragments meet, a constant is per site, and is to be multiplied by both coverages. The adsorbate's atoms vibrate harmonically on a rigid slab, with imaginary modes and those under 50 cm⁻¹ raised to that, which understates the entropy of what is loosely bound.", "°C": [200, 300, 400], "forward": {"rev-vdW-DF2_zero_point_change_to_the_top_eV": -0.21, "rev-vdW-DF2_prefactor_over_the_top_at_300_°C_per_s": "1.6e+13", "log10_rate_constant_per_s": {"rev-vdW-DF2": [2.8, 4.7, 6.1], "r²SCAN+rVV10": [2.3, 4.3, 5.7], "optB88-vdW": [2.3, 4.3, 5.7], "RPBE": [2.8, 4.7, 6.1], "range": [0.5, 0.4, 0.4], "range_without_RPBE": [0.5, 0.4, 0.4]}}, "backward": {"rev-vdW-DF2_zero_point_change_to_the_top_eV": -0.03, "rev-vdW-DF2_prefactor_over_the_top_at_300_°C_per_s": "7.2e+11", "log10_rate_constant_per_s": {"rev-vdW-DF2": [7.0, 7.9, 8.5], "r²SCAN+rVV10": [7.6, 8.4, 8.9], "optB88-vdW": [7.0, 7.8, 8.5], "RPBE": [3.7, 5.2, 6.2], "range": [3.9, 3.2, 2.7], "range_without_RPBE": [0.6, 0.6, 0.4]}}}, "in_rev-vdW-DF2": {"apart": {"CH3CH2O*": "O to 3 Cu", "CH3CHO*": "O to 1 Cu", "H*": "H to 3 Cu"}, "along_the_path": {"before": {"eV_against_the_top_on_the_structures_mesh": -1.13, "parting_C5–H7_Å": 1.1, "bonded": "O to 3 Cu"}, "top": {"eV_against_the_top_on_the_structures_mesh": 0.0, "parting_C5–H7_Å": 1.73, "bonded": "H to 2 Cu; O to 2 Cu"}, "after": {"eV_against_the_top_on_the_structures_mesh": -0.49, "parting_C5–H7_Å": 3.93, "bonded": "H to 3 Cu; O to 1 Cu"}}, "at_the_top": {"bonds_to_the_slab_Å": {"H7–Cu(s)": [1.69, 1.82], "O8–Cu(s)": [2.1, 2.23]}, "own_bonds_Å": {"C1–H2": 1.1, "C1–H3": 1.1, "C1–H4": 1.1, "C1–C5": 1.5, "C5–H6": 1.11, "C5–O8": 1.29}, "bader_charge_e": -0.48, "bader_charges_e": {"C1": 0.02, "H2": 0.03, "H3": 0.02, "H4": 0.03, "C5": 0.72, "H6": 0.04, "H7": -0.21, "O8": -1.13}, "work_function_eV": {"clean": 5.02, "with_it": 4.33}, "d_band_centre_of_the_bonded_atoms_when_clean_eV": -2.44, "largest_move_of_a_slab_atom_Å": 0.11, "wavenumbers_cm-1": "677i 52 59 131 176 185 222 339 487 658 862 929 1059 1092 1223 1268 1342 1380 1418 1427 2908 2919 2996 3039", "structure_Å": "C1 0.00 0.00 3.37; H2 -0.93 -0.44 2.98; H3 0.71 -0.79 3.62; H4 -0.24 0.56 4.29; C5 0.59 0.97 2.38; H6 1.63 1.29 2.57; H7 1.00 -0.25 1.23; O8 -0.20 1.80 1.77; Cu(s) 0.31 -1.44 0.04; Cu(s) 1.65 0.68 -0.02; Cu(s) -1.08 0.77 0.00; Cu(s) 0.32 2.95 0.10"}}, "run_times": ["a search for a fragment's poses with the learned potential PET-MAD (72 atoms): 392 s on 16 vCPUs (AMD EPYC).", "a search for a step's saddles with the learned potential PET-MAD (72 atoms): 1,294 s on 16 vCPUs (Intel Xeon).", "rev-vdW-DF2 search for a saddle and its ends in our DFT code, with the learned potential PET-MAD choosing the steps (72 atoms): 845 s on 16 vCPUs (AMD EPYC).", "rev-vdW-DF2 relaxation of a slab in our DFT code (64 atoms): 33 s on 16 vCPUs (AMD EPYC).", "rev-vdW-DF2 single point on a slab in our DFT code, with a search for lower electronic states, 3 runs (64 to 72 atoms): 22 to 479 s each on 16 vCPUs (AMD EPYC).", "r²SCAN+rVV10 single point on a slab in our DFT code, with a search for lower electronic states, 2 runs (64 to 72 atoms): 210 to 528 s each on 16 vCPUs (AMD EPYC, Intel Xeon).", "optB88-vdW single point on a slab in our DFT code, with a search for lower electronic states, 2 runs (64 to 72 atoms): 73 to 85 s each on 16 vCPUs (AMD EPYC, Intel Xeon).", "RPBE single point on a slab in our DFT code, with a search for lower electronic states, 2 runs (64 to 72 atoms): 50 to 112 s each on 16 vCPUs (AMD EPYC, Intel Xeon).", "searches for saddles and their ends with a learned potential, and not DFT (72 atoms): 22 s on one shared H100.", "rev-vdW-DF2 force constants of an adsorbate by finite differences in our DFT code, 2 runs (72 atoms): 266 to 1,157 s each on 16 vCPUs (AMD EPYC, Intel Xeon)."]}